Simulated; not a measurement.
{"formula": "Cs2NaNbOF5", "space_group": "I4mm", "property": "relaxed structure and formation energy", "method": {"name": "r²SCAN", "program": "dft", "known_error": "On oxides and halides in our tests, it missed measured formation enthalpies by 0.07 eV per atom and volumes by 1% on average. Its competing phases and elements may have used any of our builds. Put on one zero, their energies agreed within 0.13 meV per atom in nine of ten, but about one magnetic run in fifty ended in another state."}, "notes": ["A learned potential took the relaxation's first steps, and DFT finished it. No distortion of lower symmetry was looked for, except any that an order of spins or orbitals brings, so the crystal may be unstable against one.", "The hull is built from a list of measured and predicted phases of these elements, in the same method. Most of those were relaxed by a learned potential and then loosely by DFT, which in a few left the potential's cell as it was.", "In our tests the cohesive energies of 22 transition metals missed by 0.4 eV per atom on average, and a compound carries its elements' errors in proportion.", "A label such as F1 counts that element's sites, in the structure's order.", "The formation energy is relative to bcc Cs, bcc Na, bcc Nb, O₂ molecules and F₂ molecules.", "Our list of phases has no other structure of this formula, so none was compared.", "Its gap is called direct or indirect in the zone of the magnetic cell, which is twice as large as the crystal's primitive cell and folds its bands.", "r²SCAN can choose the wrong magnetic order, or give one to a crystal that really has none."], "caution": "Some of these results are doubtful; see the notes after them.", "values": {"formation_energy_eV_per_atom": -3.085, "energy_above_hull_meV_per_atom": 10, "cohesive_energy_eV_per_atom": 4.7, "band_gap_eV": 1.78, "gap_is_direct": false, "least_direct_gap_eV": 1.79, "density_g_per_cm3": 4.67, "volume_Å3_per_atom": 17.5, "magnetic_order": "antiferromagnetic", "kind_of_order_is_decided_in_this_method": false, "net_moment_μB_per_formula_unit": 0.0, "dimensions_of_bonding": 3, "is_polar": true, "nearest_neighbours_Å": {"Nb–O": 1.78, "Nb–F": 2.09, "Na–F": 2.39, "Cs–F": 3.09}, "neighbours": {"Cs": "10 F (4 at 3.09 and 6 at 3.17 Å) and 2 O at 3.17 Å [CsF₁₀O₂ cuboctahedron]", "Na": "5 F (4 at 2.39 and 1 at 2.41 Å) and 1 O at 2.42 Å [NaF₅O octahedron]", "Nb": "1 O at 1.78 Å and 5 F (4 at 2.09 and 1 at 2.14 Å) [NbOF₅ octahedron, uneven bonds, angles 84 to 96°]", "O": "1 Nb at 1.78 Å, 1 Na at 2.42 Å and 4 Cs at 3.17 Å", "F1": "1 Nb at 2.14 Å, 1 Na at 2.41 Å and 4 Cs at 3.17 Å", "F2": "1 Nb at 2.09 Å, 1 Na at 2.39 Å and 4 Cs (2 at 3.09 and 2 at 3.17 Å)"}, "shortest_distances_of_other_pairs_Å": {"Cs–Nb": 3.76, "Cs–Na": 3.83}, "lowest_mixture_of_other_formulas": [{"formula": "Cs3NbOF6", "space_group": "P2_12_12_1", "share_of_atoms": 0.733, "formation_energy_eV_per_atom": -3.214, "structure_is_by_analogy": true}, {"formula": "NaF", "space_group": "Fm-3m", "share_of_atoms": 0.2, "formation_energy_eV_per_atom": -2.951, "structure_is_from": "the Materials Project"}, {"formula": "NbO", "space_group": "Pm-3m", "share_of_atoms": 0.067, "formation_energy_eV_per_atom": -2.218, "structure_is_from": "the Materials Project"}], "energy_above_that_mixture_meV_per_atom": 10}, "structure": {"cell": {"a": 6.323, "c": 8.754}, "sites": [["Cs", "4b", 0, 0.5, 0], ["Na", "2a", 0, 0, 0.247], ["Nb", "2a", 0, 0, 0.7674], ["O", "2a", 0, 0, 0.9704], ["F", "2a", 0, 0, 0.5226], ["F", "8c", 0.2326, 0.2326, 0.7436]], "relaxed_in": "r²SCAN", "before_relaxation": {"source": "a calculated one from the Open Quantum Materials Database", "space_group": "I4mm", "cell": {"a": 6.22, "c": 8.599}, "sites": [["Cs", "4b", 0, 0.5, 0], ["Na", "2a", 0, 0, 0.2478], ["Nb", "2a", 0, 0, 0.7676], ["O", "2a", 0, 0, 0.9772], ["F", "2a", 0, 0, 0.5171], ["F", "8c", 0.2375, 0.2375, 0.7431]]}}, "notes_on_the_results": {"notes": ["The lowest orders that were compared lie within 1 meV per magnetic atom of each other, so in this method the crystal would order only below about 10 K, if at all, unless other pairs of spins couple more strongly.", "Through its 1 O and 5 F, Na shares corners with 6 Nb. Through its 1 O and 5 F, Nb shares corners with 6 Na. That count leaves out Cs.", "The magnetic order is undecided, since the lowest states are too close to rank with confidence.", "The gap depends on the order: in r²SCAN and on the same k-points, another state, with a net moment of 1.0 μB per formula unit, has a gap that is 0.08 eV narrower.", "Without a U, the gap in r²SCAN of a compound with moments on an open d shell can be several times too narrow."]}, "run_times": {"relaxation_and_ground_state": ["The learned potential PET-MAD, first guess at the structure, which DFT may not use (10 atoms): 13 s on 4 vCPUs (Intel Xeon).", "r²SCAN single point, 8 runs: from 10 s (10 atoms, 75 k-points, light settings) to 26 s (10 atoms, 6×6×6 k-mesh, spin-polarised) on 4 vCPUs (Intel Xeon), summing to 2.4 min.", "r²SCAN single point (20 atoms, 108 k-points, spin-polarised): 16 s on 16 vCPUs (Intel Xeon).", "r²SCAN relaxation (10 atoms, 75 k-points, spin-polarised, 6 steps): 26 s on 4 vCPUs (Intel Xeon).", "r²SCAN single point with band energies, 2 runs (20 atoms, 108 k-points, spin-polarised): 26 s (bands at 60 k-points) and 46 s (bands at 17 k-points) on 16 vCPUs.", "Together these used 35 vCPU-minutes."]}}